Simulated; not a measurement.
{"property": "capture of carriers at a defect's level", "host": "tetragonal SrTiO₃", "formula": "SrTiO3", "space_group": "I4/mcm", "defect": "Co on a site of Ti", "symbol": "Co_Ti", "level": "(0/-1)", "method": "Every value is calculated by DFT, and not measured, in our plane-wave PAW DFT code. Each is under its method's name: the screened hybrid HSE06; DD-r²SCAN, which is r²SCAN with a share of 1/ε∞ = 0.177 of unscreened exact exchange; the middle-range hybrid HISS; or plain r²SCAN, whose gap is too narrow. The cell has 130 sites, on r²SCAN's lattice, with one mean-value k-point and smooth cutoffs centred on 510 eV (HSE06 and HISS) and 540 eV (DD-r²SCAN and r²SCAN). Each charge's start came from a search of many sites, shapes and spins in r²SCAN and HSE06. HSE06 relaxed those starts. To find two states that a downhill path joins, one charge's structure is then given the other charge and relaxed. Each method relaxed both states at those spins, and followed each along the line through the minima, with closed shells kept unpolarised. Lower electronic states were searched for at both minima's structures, and not at the other points. The points take a looser SCF tolerance than the default, which moved a test's energy by under 0.2 meV. Where the carrier leaves its orbital on the defect, the difference of the two curves is extended as a straight line. Levels have Kumagai and Oba's correction (Phys. Rev. B 89, 195205), and count from that method's own band edges. The ions beyond the cell are added, as a second vibration that a point charge displaces, to the relaxation energies, Huang–Rhys factors, light, barriers and cross-sections. Cross-sections follow Alkauskas, Yan and Van de Walle (Phys. Rev. B 90, 075202), on each method's anharmonic curves. All take HSE06's electron–phonon coupling with the bands within 26 meV of the edge, uncorrected for the cell's charge, and a point charge's Sommerfeld factor at HSE06's harmonic mean mass. That analysis is by our own code. There is no spin–orbit coupling, dispersion term, vibrational entropy or narrowing of the gap by vibrations.", "lab_check": {"result": "This kind missed most of the marks that were set before it was compared with measurements. Only its levels passed. The figures are HSE06's, mostly for Si, Ge and GaN, and no gate oxide or silicon nitride was checked.", "levels": "Passed in HSE06 and DD-r²SCAN, and missed in the other two. 55 of 57 were found, and missed by 0.13 eV on average (10% of the gap), and by up to 0.67. DD-r²SCAN's missed by 0.13, HISS's by 0.18 and r²SCAN's by 0.28. Differences within a host missed by 0.14 eV, which is 90% of their mean size, though those over 0.2 eV had the right sign in 93% of pairs. The only three in oxides (Ga₂O₃ and ZnO) were all about 0.4 eV too shallow (34 to 71% of their depth). HSE06's gaps of GaN and AlN are 8% too narrow, and the other hybrids' 5 to 16% too wide. Oxides' gaps may be further off.", "relaxation_energies": "Missed. 20 were too large by 0.17 eV on average (53% of the measured mean), as an offset and not a factor, and the other hybrids' were larger still. In GaN about 0.07 eV of that comes from how the measured ones are defined. Changes within a host were good to 28%, and those over 0.1 eV had the right sign in 96% of pairs. Ten phonon energies were 37% too low, largely as they leave out the ions beyond the cell.", "light": "Missed. All 16 energies were too low, by 0.45 eV on average (17%; DD-r²SCAN's missed by 12% and HISS's by 11%) and by up to 1.3 in ZnO, though changes over 0.2 eV within a host all had the right sign. Ten widths in GaN were within 11% on average, but their order was unreliable.", "cross_sections": "Missed badly. 30 of 44 got a value. The 16 that release under three times their relaxation energy were off by a median factor of 10, and by up to 10⁵. The other 14 were off by a median factor of about 6,000, and by up to 10¹⁰ or more, nearly all too low, as were all 7 at attractive centres.", "barriers": "Missed. The cross-sections' own had a value for only 11, which missed by 0.02 eV on average, or as much as their size. Of the 16 classical barriers on the curves, 8 were under 0.1 eV, and the rest were 0.12 to 2.3 eV. So a high barrier or a small cross-section here doesn't show that the real capture is slow."}, "known_error": "A random sample, of 69 levels of 25 defects, was repeated in HSE06 in a cell about twice as large, at one k-point. In gaps over 2 eV the levels moved by 0.3% of the gap on average, the relaxation energies by 1.5% of their mean and the barriers by 5% of theirs. In narrower gaps those were 1.3%, 7% and 27%, the last mostly in a few cases. Cross-sections typically moved under twofold, but at worst by over 10⁵ (in Ge). By the later, fuller set of those repeats, about one in nine distances between the minima, and one in seven Huang–Rhys factors, moved by 10% or more. Searching 26 crossings in all coordinates changed their barriers by about 20% of their mean, and lowered 5 by over 0.1 eV. In a small cell, VASP's HSE06 repeated 172 sums of the two relaxation energies to 0.3% of their mean in the wider gaps, and to 0.5% in the narrower. In one more it ended in another electronic state, and was 55% higher. A barrier that rests on an extended curve is rough. Searching 47 defects again, with three times the random moves, found a state that was over 0.1 eV lower at 5 of their 154 stable charges (3%), all in oxides.", "definitions": "Q is the mass-weighted distance along the straight line from the higher charge's minimum (x = 0) to the lower's (x = 1). A charge's relaxation energy is its energy at the other's structure above its own minimum. Its phonon energy is from the cell's curvature along Q about that minimum, and its Huang–Rhys factor counts the phonons in its relaxation. A barrier on the curves is the least classical energy at which the two states meet, with the carrier at its band's edge. Tunnelling or a crossing off the line can make a real activation energy far lower, and a repulsive centre's field adds to it. Marcus's is (released − λ)²/4λ, for the mean relaxation energy λ, where the two are within twofold. A capture is inverted if it releases more than the final charge's relaxation energy. Light's energies are vertical ones, between the level and that band's edge. They're given where they lie in the gap and both charges keep the carrier on the defect, and don't show that it glows. A width is at half height, for a Gaussian. It takes one vibration along the line for all those in the cell, and so is narrower than they would give wherever soft and stiff ones both take part. A cross-section is for direct capture by many phonons alone, into one final structure, and is the coefficient over √(3kT/m), with the density-of-states mass. It leaves out capture through excited or hydrogen-like states, other vibrations, Auger capture and light, so a real one can be far larger. The carrier is taken to be in its band, though many oxides trap holes by themselves. A host's atom between the sites, with an empty site beside it, has sometimes just swung aside by about 1 Å, with its bonds whole. A small v is a vacancy.", "notes_with_values_in_HSE06_unless_they_name_another_method": ["This host has a very soft polar vibration, so its values depend more than most on the cell and the lattice.", "Some of these results are doubtful; see the notes after them."], "band_gap_eV": {"HSE06": 3.35, "DD-r²SCAN": 3.75, "HISS": 4.06, "r²SCAN": 2.3}, "level_above_valence_band_eV": {"HSE06": 0.61, "DD-r²SCAN": 0.79, "HISS": 0.68, "r²SCAN": 0.71}, "distance_between_the_minima_u½Å": {"HSE06": 2.74, "DD-r²SCAN": 2.86, "HISS": 3.28, "r²SCAN": 2.55}, "longest_move_of_an_atom_Å": {"HSE06": 0.22, "DD-r²SCAN": 0.22, "HISS": 0.23, "r²SCAN": 0.21}, "part_of_each_relaxation_energy_from_ions_beyond_the_cell_eV": 0.31, "states": [{"charge": 0, "net_spin_μB": 3, "structure_in_HSE06": "One Co lies on a 6-fold site of Ti, with 6 O at 1.73 to 2.04 Å.", "relaxation_is_a_rough_one_from_an_extended_curve_in": "HSE06, DD-r²SCAN and HISS", "relaxation_energy_eV": {"HSE06": 1.16, "DD-r²SCAN": 1.14, "HISS": 1.27, "r²SCAN": 1.0}, "phonon_energy_meV": {"HSE06": 39, "DD-r²SCAN": 36, "HISS": 34, "r²SCAN": 38}, "Huang_Rhys_factor": {"HSE06": 25.0, "DD-r²SCAN": 26.0, "HISS": 32.0, "r²SCAN": 22.0}}, {"charge": -1, "net_spin_μB": 4, "structure_in_HSE06": "One Co lies on a 6-fold site of Ti, with 6 O at 1.85 to 2.04 Å.", "relaxation_energy_eV": {"HSE06": 1.33, "DD-r²SCAN": 1.31, "HISS": 1.46, "r²SCAN": 1.13}, "phonon_energy_meV": {"HSE06": 38, "DD-r²SCAN": 36, "HISS": 33, "r²SCAN": 36}, "Huang_Rhys_factor": {"HSE06": 30.0, "DD-r²SCAN": 31.0, "HISS": 38.0, "r²SCAN": 26.0}}], "electron_capture": {"reaction": "Co_Ti(0) + e⁻ → Co_Ti(-1)", "centre": "neutral", "energy_released_eV": {"HSE06": 2.74, "DD-r²SCAN": 2.96, "HISS": 3.37, "r²SCAN": 1.59}, "barrier_on_the_curves_eV": {"r²SCAN": 0.06}, "Marcus's_barrier_eV": {"HSE06": 0.45, "DD-r²SCAN": 0.61, "HISS": 0.73, "r²SCAN": 0.07}, "emitted_light_eV": {"HSE06": 1.41, "DD-r²SCAN": 1.65, "HISS": 1.91, "r²SCAN": 0.46}, "its_width_at_0_K_eV": {"HSE06": 0.58, "DD-r²SCAN": 0.57, "HISS": 0.59}, "doubts_on_the_cross_section": "In r²SCAN the curves cross close to the minimum at which the coupling was taken, where a coupling that is linear in the move vanishes, so the cross-section may be off tenfold or more, mostly by being too small.", "direct_multiphonon_cross_section_at_300_K_cm²": {"HSE06": 7.7e-21, "DD-r²SCAN": 4e-22, "HISS": 2.6e-23, "r²SCAN": 9.5e-18}, "its_range_among_the_hybrids_in_decades": 2.5, "in_HSE06": {"coupling_eV_per_u½Å": 0.012, "coupling_taken_at": "Co_Ti(0)", "Sommerfeld_factor_at_300_K": 1.0, "coefficient_at_300_K_cm³_per_s": 8.9e-14, "cross_section_cm²": {"150 K": 2.6e-21, "450 K": 2.8e-20}, "its_activation_energy_near_300_K_eV": 0.07}}, "hole_capture": {"reaction": "Co_Ti(-1) + h⁺ → Co_Ti(0)", "centre": "attractive", "energy_released_eV": {"HSE06": 0.61, "DD-r²SCAN": 0.79, "HISS": 0.68, "r²SCAN": 0.71}, "barrier_rests_on_an_extended_curve_in": "HSE06, DD-r²SCAN and HISS", "barrier_on_the_curves_eV": {"HSE06": 0.08, "DD-r²SCAN": 0.03, "HISS": 0.09, "r²SCAN": 0.03}, "Marcus's_barrier_eV": {"HSE06": 0.08, "DD-r²SCAN": 0.04, "HISS": 0.09, "r²SCAN": 0.03}, "absorbed_light_that_frees_the_carrier_eV": {"HSE06": 1.94, "DD-r²SCAN": 2.1, "HISS": 2.15, "r²SCAN": 1.84}, "doubts_on_the_cross_section": "An attractive centre often captures much faster through its hydrogen-like states.", "direct_multiphonon_cross_section_at_300_K_cm²": {"HSE06": 9.4e-17, "DD-r²SCAN": 5.5e-16, "HISS": 1.1e-16, "r²SCAN": 5.9e-16}, "its_range_among_the_hybrids_in_decades": 0.8, "in_HSE06": {"coupling_eV_per_u½Å": 0.0067, "coupling_taken_at": "Co_Ti(0)", "Sommerfeld_factor_at_300_K": 1.3, "coefficient_at_300_K_cm³_per_s": 6.2e-10, "cross_section_cm²": {"150 K": 7.3e-17, "450 K": 1.2e-16}, "its_activation_energy_near_300_K_eV": 0.01}}, "agreement_between_methods": {"the_level_lies": {"in the gap's lower half": "HSE06, DD-r²SCAN, HISS and r²SCAN"}, "the_lower_barrier_on_the_curves_is": {"the hole's": "HSE06, DD-r²SCAN and HISS", "neither, within 0.05 eV or both too high": "r²SCAN"}, "the_electron's_capture_is": {"inverted": "HSE06, DD-r²SCAN, HISS and r²SCAN"}, "the_hole's_capture_is": {"not inverted": "HSE06, DD-r²SCAN, HISS and r²SCAN"}, "range_of_λ_among_the_hybrids_as_percent_of_its_mean": 11}, "atoms_in_HSE06": {"orbital_that_takes_the_carrier": "By Löwdin's projections at x = 0.5 and one k-point, which can make like atoms differ, it has 26% on Co1 (mostly d), 19% on O1 (mostly p), 17% on O2 (mostly p), 6% on O3 (mostly p) and 5% on O5 (mostly p), and 4% on the half of the atoms that is furthest from the defect.", "bonds_and_near_distances_that_change_most_Å_from_0_to_-1": ["Ti1–O2 2.253 → 1.876", "O2–Co1 1.745 → 2.012", "Ti2–O1 2.275 → 2.038", "Ti1–O8 1.827 → 2.054", "Ti3–O8 2.064 → 1.883", "Ti3–O7 1.872 → 2.028"], "columns": "atom | place at x = 0, in Å from the defect's middle | move to x = 1, in Å | moments at x = 0 and 1, in μB | Bader charges likewise", "nearest_atoms": ["Co1 | 0.00 0.00 0.00 | -0.04 -0.03 0.00 | 2.39 3.16 | 1.81 1.79", "O1 | -1.26 -1.19 -0.04 | -0.13 -0.11 -0.05 | 0.19 0.24 | -1.15 -1.31", "O2 | 1.28 1.18 0.00 | 0.17 0.14 0.03 | 0.18 0.11 | -1.16 -1.32", "O3 | -1.36 1.47 0.02 | 0.02 0.04 0.01 | 0.03 0.09 | -1.29 -1.32", "O4 | 0.03 -0.06 2.01 | 0.00 -0.01 0.00 | 0.05 0.09 | -1.29 -1.33", "O5 | 1.38 -1.47 -0.06 | 0.01 0.00 -0.01 | 0.03 0.08 | -1.28 -1.31", "O6 | -0.01 0.04 -2.04 | 0.04 0.06 0.00 | 0.04 0.07 | -1.28 -1.31", "Sr1 | 2.71 -0.02 1.94 | 0.00 0.00 0.01 | 0.00 0.00 | 1.64 1.64", "Sr2 | 2.73 -0.02 -1.92 | -0.02 -0.01 -0.01 | 0.00 0.00 | 1.64 1.64", "Sr3 | -0.03 2.72 1.95 | 0.00 0.00 0.02 | 0.00 0.00 | 1.64 1.64", "Sr4 | -0.03 2.75 -1.91 | 0.00 -0.01 -0.01 | 0.00 0.00 | 1.64 1.64", "Sr5 | 0.01 -2.74 -1.93 | -0.03 -0.01 0.00 | 0.00 0.00 | 1.64 1.64", "Sr6 | -2.77 0.02 -1.91 | -0.01 -0.03 -0.01 | 0.01 0.00 | 1.64 1.64", "Sr7 | -0.03 -2.74 1.96 | 0.00 0.00 0.00 | 0.00 0.00 | 1.64 1.64", "Ti1 | 2.82 2.83 0.03 | -0.10 -0.12 0.01 | 0.00 0.01 | 2.38 2.39", "Ti2 | -2.84 -2.83 0.02 | 0.04 0.07 0.01 | 0.00 0.02 | 2.37 2.40", "O7 | 6.97 6.82 -0.04 | 0.02 0.03 0.05 | 0.00 0.00 | -1.33 -1.35", "Ti3 | 5.56 5.59 0.04 | -0.09 -0.08 0.00 | 0.00 0.00 | 2.40 2.40", "O8 | 4.08 4.16 -0.03 | 0.04 0.05 -0.06 | 0.00 0.00 | -1.32 -1.35"], "about_those_places": "The cell is periodic, and some of these atoms lie nearer to each other, or to the defect's middle, by their images in the next cell than by these places."}, "curves_in_HSE06": {"columns": "x | Q in u½Å | the cell's energy in eV above its own minimum, of Co_Ti(0) | of Co_Ti(-1). Brackets mark a point that the curve leaves out, as one charge's electrons are changing their state there or before it, and a dash one that wasn't obtained.", "points": ["-1.04 | -2.83 | 2.650 | (5.660)", "-0.82 | -2.23 | 1.445 | 4.296", "-0.58 | -1.59 | 0.642 | 2.957", "-0.36 | -0.99 | 0.216 | 2.028", "0.00 | 0.00 | 0.000 | 1.019", "0.25 | 0.68 | 0.073 | 0.572", "0.50 | 1.37 | 0.253 | 0.265", "0.75 | 2.05 | 0.504 | 0.072", "1.00 | 2.74 | (0.686) | 0.000", "1.36 | 3.71 | (0.890) | 0.207", "1.59 | 4.35 | (1.326) | 0.650", "1.82 | 4.98 | – | 1.443", "2.04 | 5.57 | – | 2.694"]}, "host_crystal": {"primitive_cell_Å": ["-5.5178 0.0000 0.0000", "0.0000 -5.5178 0.0000", "2.7589 2.7589 3.9129"], "supercell_matrix": [[-2, 1, 0], [-1, -1, 1], [2, 1, 3]], "nearest_image_Å": 12.3, "means_over_directions_in_r²SCAN": {"optical_permittivity": 5.65, "static_permittivity": 335.0, "mean_longitudinal_optical_phonon_meV": 91}, "masses_of_one_band_and_valley_in_HSE06": {"electron": {"density_of_states": 1.0, "harmonic_mean": 0.59}, "hole": {"density_of_states": 3.2, "harmonic_mean": 1.2}}}, "notes_on_the_results": {"notes_with_values_in_HSE06_unless_they_name_another_method": ["This Co_Ti(0) lies 0.11 eV above the lowest that was found at that charge, which has a net spin of 1 μB against this one's 3. The level between the two charges' lowest states is at 0.72 eV from the valence band's edge.", "At the other charge's structure Co_Ti(0) has a lower electronic state than the one whose values are given: by 0.19 eV in r²SCAN (net spin 1 μB).", "In r²SCAN the search's lowest Co_Ti(-1) had a net spin of 0 μB, but that method's values here are at HSE06's spin.", "At its own structure Co_Ti(-1) has a lower electronic state than the one whose values are given: by 0.12 eV in r²SCAN (net spin 0 μB).", "At the other charge's structure Co_Ti(-1) has a lower electronic state than the one whose values are given: by 0.07 eV in r²SCAN (net spin 2 μB).", "One carrier changes the net spin by only 1 μB, so no single capture joins the two charges' lowest states.", "With no defect, this host traps two holes in HSE06 as an O–O bond, and this level is little deeper than that, if at all. ", "In the search for starts, HSE06's perfect cell of this host gained energy by distorting, and a defect's two charges may take unequal parts of that gain."]}, "run_times": ["HSE06 relaxation and search for lower electronic states in our DFT code, 4 runs (130 atoms): 55 to 112 s each on one H100.", "HSE06 in our DFT code: both charges' relaxations, the points of both curves, and the searches for lower electronic states (130 atoms): 397 s on one H100.", "HSE06 relaxation of the perfect supercell, and band edges in the primitive cell, in our DFT code (130 atoms): 22 s on one H100.", "HSE06 electron–phonon couplings with the band edges in our DFT code (130 atoms): 82 s on one H100.", "DD-r²SCAN in our DFT code: both charges' relaxations, the points of both curves, and the searches for lower electronic states (130 atoms): 424 s on one H100.", "DD-r²SCAN relaxation of the perfect supercell, and band edges in the primitive cell, in our DFT code (130 atoms): 32 s on one H100.", "HISS in our DFT code: both charges' relaxations, the points of both curves, and the searches for lower electronic states (130 atoms): 451 s on one H100.", "HISS relaxation of the perfect supercell, and band edges in the primitive cell, in our DFT code (130 atoms): 38 s on one H100.", "r²SCAN in our DFT code: both charges' relaxations, the points of both curves, and the searches for lower electronic states (130 atoms): 2,474 s on 32 vCPUs (AMD EPYC 9755).", "r²SCAN relaxation of the perfect supercell, and band edges in the primitive cell, in our DFT code (130 atoms): 18 s on 32 vCPUs (Intel Xeon)."]}